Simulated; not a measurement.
{"material": "amorphous Al₀.₆Zr₀.₄O₁.₄₆N₀.₁₆ on InAs", "family": "amorphous insulators on silicon, germanium and other cubic channels", "design": {"channel": "InAs", "host": "Al", "guest": "Zr", "share": 0.4, "nitrogen": 0.1}, "what": "one periodic stack of amorphous Al₀.₆Zr₀.₄O₁.₄₆N₀.₁₆ and InAs(001), with two interfaces", "formula": "Al39In48Zr26As40N11O106", "method": "A stack is periodic, with two abrupt interfaces on InAs(001), and has no native oxide, interlayer, hydrogen or fixed charge. Both of the channel's faces end in In. The insulator has just enough extra anions to take the electrons of the faces' cut bonds. The insulator was melted and quenched between the faces by the learned potential PET-MAD, with every mass set to 25 u, under restraints that keep the channel whole, its back bonds free of anions, the anions apart and the film unpolarised. Then r²SCAN relaxed it for up to about eight steps at one k-point, with the channel's inner planes held, and lined up the two sides by the potentials at their atoms. The insulator's edges are medians over 6 cells of the glass alone, which PET-MAD quenched and r²SCAN relaxed. They are from PBE0 with 1/ε∞ of exact exchange, in one snapshot of PET-MAD's zero-point and 300 K vibrations. The channel's edges are HSE06's at r²SCAN's lattice, with the valence edge raised as spin–orbit coupling raises r²SCAN's. The code is our DFT code, but for the channel's lattice and spin–orbit shift and the glass's ε∞, which are VASP's.", "check_against_measurements": {"summary": "This method failed its check, against internal photoemission from one group on 12 channels and photoemission from seven groups on silicon. Between channels, a change in the insulator's conduction edge over the channel's valence edge was 0.68 eV off (root mean square), where 0.5 was allowed and predicting no change gives 0.70. A change of insulator was 0.69 eV off for electrons, against 0.64, and 0.87 for holes, against 0.92. Without silica, both were about twice as far off as predicting no change. Against internal photoemission, the conduction edges of insulators other than silica lay 0.5 eV too low on silicon, on average, and 0.5 eV too high on germanium. Barriers for holes were 0.7 eV too high on average, and Al₂O₃'s and HfO₂'s on silicon 0.9 to 2.3 eV too high. Nine of the alloy channels weren't compared, SiGe among them. The channel's gap, which the barrier for electrons subtracts, is unchecked, as are the density, the permittivity and the bonds.", "properties": {}}, "caveats": ["The potential feels no long-range field, and it sets where the ions near the interface end up, and so the interface's dipole. Melting eight pairs again in r²SCAN moved their mean barriers by up to 0.7 eV, and the standard errors leave that out.", "A stack has a gap if r²SCAN gives it over 0.3 eV at its one k-point. The others are averaged in, and the mean is unsound if they are the majority.", "By our own rule, a cell is partly crystallised if its cations' strongest Bragg peak is over half a perfect crystal's. Glassy ones have 0.15 to 0.4 of it, and some lie between.", "The hybrid's gaps of these glasses can miss those of real films by about 2 eV either way. Silica's is 9.9 eV against a measured 8.9 (Afanas'ev and Stesmans, 2000)."], "against_photoemission": "This very pair wasn't compared. In the check's Al₂O₃ on InAs, the insulator's conduction edge over the channel's valence edge is 0.26 eV above one group's measured value, and the barrier for holes is 0.80 eV above what follows from that group's gap of the insulator. Nitrogen moves the valence edge, and this design may miss by another amount.", "this_stack": {"electron_barrier_ev": 2.921, "hole_barrier_ev": 2.598, "r2scan_gap_at_one_k_point_ev": 1.211}, "mean_of_all_stacks": {"electron_barrier_ev": 3.157, "hole_barrier_ev": 2.363, "percent_with_a_gap": 100.0}, "partly_crystallised": false, "strongest_bragg_peak_of_the_cations": 0.164, "mean_atom_of_the_channel_faces": {"bonds_to_insulator_anions": 2.312, "bonds_to_insulator_cations": 0.375, "bonds_along_the_face": 0.0, "share_with_under_four_bonds": 0.0}, "largest_force_left_ev_angstrom": 0.088, "quench_ps": 13.8, "structure_from_learned_potential": {"lattice_angstrom": [[12.219, 0.0, 0.0], [0.0, 12.219, 0.0], [0.0, 0.0, 32.687]], "sites_fractional": [["In", 0.9655, 0.0091, 0.4832], ["In", 0.2773, 0.2647, 0.4589], ["In", 0.9909, 0.4918, 0.4642], ["In", 0.2817, 0.7995, 0.4625], ["In", 0.4902, 0.0114, 0.4745], ["In", 0.7325, 0.2494, 0.4681], ["In", 0.476, 0.4887, 0.4643], ["In", 0.7746, 0.7756, 0.4679], ["As", 0.1268, 0.3759, 0.4204], ["As", 0.387, 0.1215, 0.4155], ["As", 0.1172, 0.8986, 0.4246], ["As", 0.3715, 0.635, 0.4208], ["As", 0.6304, 0.3886, 0.4205], ["As", 0.8685, 0.1255, 0.4241], ["As", 0.6242, 0.8829, 0.4258], ["As", 0.8835, 0.6365, 0.4211], ["In", 0.9985, 0.2467, 0.3749], ["In", 0.2494, 0.0014, 0.3735], ["In", 0.0143, 0.7624, 0.3744], ["In", 0.2513, 0.5057, 0.3734], ["In", 0.5088, 0.2556, 0.3734], ["In", 0.7474, 0.999, 0.3748], ["In", 0.5059, 0.755, 0.3751], ["In", 0.757, 0.5075, 0.3734], ["As", 0.125, 0.125, 0.3271], ["As", 0.375, 0.375, 0.3271], ["As", 0.125, 0.625, 0.3271], ["As", 0.375, 0.875, 0.3271], ["As", 0.625, 0.125, 0.3271], ["As", 0.875, 0.375, 0.3271], ["As", 0.625, 0.625, 0.3271], ["As", 0.875, 0.875, 0.3271], ["In", 0.0, 0.0, 0.2804], ["In", 0.25, 0.25, 0.2804], ["In", 0.0, 0.5, 0.2804], ["In", 0.25, 0.75, 0.2804], ["In", 0.5, 0.0, 0.2804], ["In", 0.75, 0.25, 0.2804], ["In", 0.5, 0.5, 0.2804], ["In", 0.75, 0.75, 0.2804], ["As", 0.125, 0.375, 0.2336], ["As", 0.375, 0.125, 0.2336], ["As", 0.125, 0.875, 0.2336], ["As", 0.375, 0.625, 0.2336], ["As", 0.625, 0.375, 0.2336], ["As", 0.875, 0.125, 0.2336], ["As", 0.625, 0.875, 0.2336], ["As", 0.875, 0.625, 0.2336], ["In", 0.0, 0.25, 0.1869], ["In", 0.25, 0.0, 0.1869], ["In", 0.0, 0.75, 0.1869], ["In", 0.25, 0.5, 0.1869], ["In", 0.5, 0.25, 0.1869], ["In", 0.75, 0.0, 0.1869], ["In", 0.5, 0.75, 0.1869], ["In", 0.75, 0.5, 0.1869], ["As", 0.125, 0.125, 0.1402], ["As", 0.375, 0.375, 0.1402], ["As", 0.125, 0.625, 0.1402], ["As", 0.375, 0.875, 0.1402], ["As", 0.625, 0.125, 0.1402], ["As", 0.875, 0.375, 0.1402], ["As", 0.625, 0.625, 0.1402], ["As", 0.875, 0.875, 0.1402], ["In", 0.9847, 0.0123, 0.0982], ["In", 0.2516, 0.2534, 0.0923], ["In", 0.9929, 0.5051, 0.0908], ["In", 0.2585, 0.7449, 0.0958], ["In", 0.5023, 0.9973, 0.0937], ["In", 0.7534, 0.2538, 0.0898], ["In", 0.4997, 0.5034, 0.0909], ["In", 0.7519, 0.7493, 0.0926], ["As", 0.1307, 0.3845, 0.0445], ["As", 0.3909, 0.1325, 0.0472], ["As", 0.1321, 0.8939, 0.0624], ["As", 0.3854, 0.642, 0.0432], ["As", 0.6356, 0.3993, 0.0394], ["As", 0.8739, 0.118, 0.0452], ["As", 0.6267, 0.8761, 0.0432], ["As", 0.883, 0.6461, 0.0428], ["In", 0.0165, 0.2401, 0.0025], ["In", 0.234, 0.0219, 0.0098], ["In", 0.0534, 0.782, 0.0041], ["In", 0.2411, 0.5339, 0.0004], ["In", 0.5291, 0.2495, 0.9987], ["In", 0.7283, 0.0081, 0.9913], ["In", 0.5131, 0.7613, 0.9889], ["In", 0.732, 0.5635, 0.9905], ["Zr", 0.1985, 0.9146, 0.6986], ["O", 0.2293, 0.6435, 0.8105], ["Al", 0.5683, 0.4538, 0.672], ["Zr", 0.2625, 0.8705, 0.921], ["Al", 0.089, 0.9257, 0.8462], ["O", 0.2161, 0.341, 0.9042], ["O", 0.0144, 0.3524, 0.5727], ["O", 0.1686, 0.149, 0.5836], ["Al", 0.0738, 0.588, 0.7111], ["Zr", 0.1515, 0.6878, 0.6338], ["Zr", 0.491, 0.1876, 0.6294], ["N", 0.3643, 0.4673, 0.8608], ["O", 0.715, 0.2394, 0.7214], ["Al", 0.6894, 0.1366, 0.5475], ["O", 0.4482, 0.7635, 0.7791], ["O", 0.3929, 0.8835, 0.4979], ["O", 0.8644, 0.5467, 0.5841], ["O", 0.4372, 0.7327, 0.5567], ["O", 0.9982, 0.446, 0.9299], ["O", 0.0773, 0.8279, 0.664], ["O", 0.3231, 0.6859, 0.6315], ["O", 0.7964, 0.2196, 0.5291], ["O", 0.7734, 0.2214, 0.8949], ["O", 0.0333, 0.5712, 0.5233], ["O", 0.1154, 0.0318, 0.8087], ["O", 0.1834, 0.7696, 0.5136], ["O", 0.9772, 0.7957, 0.949], ["Al", 0.2701, 0.062, 0.6118], ["Al", 0.768, 0.2965, 0.6756], ["O", 0.8656, 0.8136, 0.711], ["O", 0.6779, 0.236, 0.8217], ["O", 0.1059, 0.6297, 0.9796], ["O", 0.3231, 0.5341, 0.9467], ["Zr", 0.1639, 0.3368, 0.7664], ["Al", 0.8484, 0.0842, 0.6145], ["O", 0.3841, 0.5583, 0.7378], ["O", 0.7709, 0.646, 0.6533], ["Al", 0.2493, 0.0678, 0.832], ["O", 0.0486, 0.6852, 0.7514], ["Zr", 0.6227, 0.3134, 0.7654], ["O", 0.0929, 0.9824, 0.5268], ["Al", 0.747, 0.3262, 0.8594], ["Al", 0.1249, 0.6665, 0.543], ["O", 0.883, 0.3794, 0.8487], ["O", 0.6148, 0.9559, 0.9438], ["N", 0.1172, 0.4407, 0.7163], ["Al", 0.156, 0.7427, 0.779], ["O", 0.8886, 0.2784, 0.967], ["Al", 0.9573, 0.4751, 0.5523], ["O", 0.1822, 0.034, 0.6548], ["N", 0.6862, 0.6696, 0.7644], ["O", 0.7329, 0.0023, 0.8529], ["Al", 0.2658, 0.4853, 0.903], ["Al", 0.1482, 0.4347, 0.6597], ["O", 0.787, 0.8327, 0.91], ["O", 0.2424, 0.8431, 0.7573], ["O", 0.5241, 0.8376, 0.6221], ["O", 0.6468, 0.9036, 0.7731], ["O", 0.5018, 0.1776, 0.7764], ["N", 0.8446, 0.0395, 0.9376], ["O", 0.2603, 0.0656, 0.7278], ["Zr", 0.0401, 0.3601, 0.8821], ["O", 0.2794, 0.4471, 0.6421], ["O", 0.4201, 0.0213, 0.6189], ["Zr", 0.8891, 0.0989, 0.8759], ["Zr", 0.2839, 0.1923, 0.9343], ["O", 0.8653, 0.8026, 0.8038], ["N", 0.4072, 0.3464, 0.486], ["O", 0.7686, 0.1715, 0.6477], ["Zr", 0.4426, 0.9101, 0.5652], ["O", 0.7794, 0.7919, 0.5918], ["O", 0.5611, 0.1025, 0.6769], ["N", 0.5175, 0.6137, 0.8424], ["O", 0.2039, 0.6611, 0.6951], ["O", 0.4103, 0.2649, 0.9544], ["O", 0.2666, 0.9375, 0.5779], ["O", 0.5427, 0.5859, 0.511], ["O", 0.972, 0.3699, 0.7691], ["O", 0.8371, 0.9024, 0.5079], ["O", 0.1628, 0.158, 0.976], ["Al", 0.8806, 0.4384, 0.7988], ["Zr", 0.0061, 0.6071, 0.9306], ["O", 0.2196, 0.6045, 0.5739], ["N", 0.5223, 0.5945, 0.6635], ["O", 0.2128, 0.9614, 0.8708], ["Al", 0.1573, 0.8743, 0.5515], ["O", 0.8399, 0.6092, 0.9402], ["O", 0.5315, 0.7781, 0.7038], ["O", 0.8996, 0.3542, 0.6778], ["O", 0.594, 0.1804, 0.5834], ["O", 0.2992, 0.2999, 0.7197], ["N", 0.6192, 0.6579, 0.9466], ["O", 0.6633, 0.9178, 0.6778], ["Al", 0.7449, 0.6937, 0.914], ["Al", 0.9323, 0.2604, 0.5371], ["N", 0.0512, 0.5546, 0.647], ["O", 0.4753, 0.2774, 0.8555], ["O", 0.9913, 0.6755, 0.872], ["O", 0.1805, 0.893, 0.9712], ["Zr", 0.7303, 0.0547, 0.6937], ["O", 0.3631, 0.0033, 0.806], ["Al", 0.3823, 0.3986, 0.6116], ["O", 0.0865, 0.7703, 0.5804], ["O", 0.8326, 0.0364, 0.7434], ["N", 0.4249, 0.8251, 0.9333], ["Zr", 0.4732, 0.2485, 0.5302], ["Al", 0.5834, 0.778, 0.7567], ["Zr", 0.2116, 0.1843, 0.6881], ["O", 0.0117, 0.202, 0.8858], ["O", 0.9094, 0.3959, 0.5094], ["O", 0.1395, 0.5398, 0.8836], ["O", 0.2773, 0.1913, 0.795], ["O", 0.3401, 0.8521, 0.6801], ["Al", 0.3586, 0.6347, 0.5831], ["O", 0.5318, 0.4411, 0.7987], ["Zr", 0.5461, 0.1412, 0.8368], ["O", 0.1004, 0.7969, 0.8244], ["O", 0.0238, 0.1758, 0.5105], ["O", 0.2153, 0.737, 0.8949], ["Zr", 0.8535, 0.6904, 0.7476], ["Al", 0.14, 0.6723, 0.8566], ["O", 0.5835, 0.3709, 0.5413], ["O", 0.5254, 0.388, 0.7202], ["Zr", 0.6237, 0.7226, 0.6488], ["Al", 0.4783, 0.9716, 0.9271], ["Al", 0.3756, 0.1005, 0.7621], ["Zr", 0.0065, 0.0805, 0.7628], ["Al", 0.9948, 0.3445, 0.7169], ["Al", 0.773, 0.6585, 0.5728], ["Al", 0.1473, 0.1192, 0.5305], ["O", 0.9442, 0.1681, 0.5912], ["O", 0.4977, 0.3556, 0.6418], ["N", 0.0709, 0.2131, 0.7323], ["O", 0.1367, 0.3505, 0.8279], ["Al", 0.7495, 0.8881, 0.5537], ["O", 0.4297, 0.5092, 0.5813], ["O", 0.3247, 0.1818, 0.6443], ["Al", 0.6754, 0.9242, 0.8946], ["Al", 0.908, 0.9018, 0.9252], ["O", 0.2643, 0.158, 0.5063], ["Al", 0.5118, 0.4266, 0.8542], ["O", 0.1106, 0.2926, 0.6495], ["O", 0.4631, 0.0561, 0.5375], ["O", 0.7412, 0.4231, 0.7844], ["O", 0.7316, 0.6938, 0.5212], ["O", 0.5215, 0.031, 0.8799], ["O", 0.6311, 0.6184, 0.582], ["Zr", 0.7854, 0.947, 0.7964], ["Zr", 0.5079, 0.6993, 0.8981], ["O", 0.3167, 0.409, 0.785], ["Zr", 0.4924, 0.9404, 0.6741], ["O", 0.9151, 0.5661, 0.7117], ["Zr", 0.3847, 0.5738, 0.8045], ["Zr", 0.6655, 0.5702, 0.8142], ["Zr", 0.2998, 0.3124, 0.8437], ["O", 0.9036, 0.0768, 0.8135], ["Zr", 0.3859, 0.6752, 0.6896], ["Al", 0.8819, 0.6897, 0.8386], ["O", 0.6516, 0.4292, 0.8685], ["Al", 0.9558, 0.8951, 0.6838], ["O", 0.7612, 0.0274, 0.5742], ["O", 0.3895, 0.279, 0.5811], ["O", 0.606, 0.8602, 0.5408], ["O", 0.9772, 0.9466, 0.8792], ["Zr", 0.8707, 0.5241, 0.6536], ["Al", 0.3861, 0.411, 0.7356], ["Al", 0.066, 0.2399, 0.6028], ["O", 0.0388, 0.9616, 0.7232], ["O", 0.7092, 0.4229, 0.6623], ["O", 0.2881, 0.1606, 0.8721], ["O", 0.352, 0.0347, 0.9412], ["O", 0.5984, 0.8115, 0.8768], ["Al", 0.5576, 0.5034, 0.5556], ["O", 0.7567, 0.6513, 0.8617], ["O", 0.669, 0.1693, 0.9751], ["Al", 0.3777, 0.8866, 0.772], ["O", 0.4447, 0.9774, 0.7364], ["Al", 0.5789, 0.7116, 0.5374], ["Al", 0.7929, 0.191, 0.948], ["O", 0.6158, 0.1479, 0.4991], ["O", 0.8782, 0.996, 0.6563], ["O", 0.8816, 0.5824, 0.8019]]}, "structure_after_r2scan": {"lattice_angstrom": [[12.219, 0.0, 0.0], [0.0, 12.219, 0.0], [0.0, 0.0, 32.687]], "sites_fractional": [["In", 0.9539, 0.9946, 0.4828], ["In", 0.2682, 0.25, 0.4593], ["In", 0.9813, 0.4778, 0.4643], ["In", 0.2727, 0.7878, 0.4626], ["In", 0.4821, 0.999, 0.4745], ["In", 0.7241, 0.2405, 0.4693], ["In", 0.4657, 0.4743, 0.4639], ["In", 0.7644, 0.7606, 0.4677], ["As", 0.1218, 0.3682, 0.4206], ["As", 0.3849, 0.1144, 0.4152], ["As", 0.1131, 0.8943, 0.4247], ["As", 0.3659, 0.6264, 0.4208], ["As", 0.6272, 0.3826, 0.4214], ["As", 0.8615, 0.1187, 0.4245], ["As", 0.6182, 0.8744, 0.4258], ["As", 0.8812, 0.6288, 0.4213], ["In", 0.9926, 0.2407, 0.3753], ["In", 0.2457, 0.9975, 0.3735], ["In", 0.0109, 0.7582, 0.3748], ["In", 0.2454, 0.4996, 0.3735], ["In", 0.5058, 0.2517, 0.374], ["In", 0.7422, 0.9938, 0.3752], ["In", 0.5, 0.7489, 0.3753], ["In", 0.7529, 0.5031, 0.3738], ["As", 0.125, 0.125, 0.3271], ["As", 0.375, 0.375, 0.3271], ["As", 0.125, 0.625, 0.3271], ["As", 0.375, 0.875, 0.3271], ["As", 0.625, 0.125, 0.3271], ["As", 0.875, 0.375, 0.3271], ["As", 0.625, 0.625, 0.3271], ["As", 0.875, 0.875, 0.3271], ["In", 0.0, 0.0, 0.2804], ["In", 0.25, 0.25, 0.2804], ["In", 0.0, 0.5, 0.2804], ["In", 0.25, 0.75, 0.2804], ["In", 0.5, 0.0, 0.2804], ["In", 0.75, 0.25, 0.2804], ["In", 0.5, 0.5, 0.2804], ["In", 0.75, 0.75, 0.2804], ["As", 0.125, 0.375, 0.2336], ["As", 0.375, 0.125, 0.2336], ["As", 0.125, 0.875, 0.2336], ["As", 0.375, 0.625, 0.2336], ["As", 0.625, 0.375, 0.2336], ["As", 0.875, 0.125, 0.2336], ["As", 0.625, 0.875, 0.2336], ["As", 0.875, 0.625, 0.2336], ["In", 0.0, 0.25, 0.1869], ["In", 0.25, 0.0, 0.1869], ["In", 0.0, 0.75, 0.1869], ["In", 0.25, 0.5, 0.1869], ["In", 0.5, 0.25, 0.1869], ["In", 0.75, 0.0, 0.1869], ["In", 0.5, 0.75, 0.1869], ["In", 0.75, 0.5, 0.1869], ["As", 0.125, 0.125, 0.1402], ["As", 0.375, 0.375, 0.1402], ["As", 0.125, 0.625, 0.1402], ["As", 0.375, 0.875, 0.1402], ["As", 0.625, 0.125, 0.1402], ["As", 0.875, 0.375, 0.1402], ["As", 0.625, 0.625, 0.1402], ["As", 0.875, 0.875, 0.1402], ["In", 0.9847, 0.0127, 0.0977], ["In", 0.2515, 0.2512, 0.0921], ["In", 0.9937, 0.5025, 0.0907], ["In", 0.2593, 0.7436, 0.0952], ["In", 0.502, 0.9965, 0.0931], ["In", 0.7536, 0.2514, 0.0892], ["In", 0.5016, 0.5001, 0.0904], ["In", 0.7505, 0.7493, 0.0926], ["As", 0.1235, 0.3739, 0.044], ["As", 0.3847, 0.1256, 0.0464], ["As", 0.1287, 0.8885, 0.0624], ["As", 0.3803, 0.6328, 0.0422], ["As", 0.6327, 0.3907, 0.0378], ["As", 0.866, 0.1091, 0.0441], ["As", 0.6164, 0.865, 0.0419], ["As", 0.8789, 0.641, 0.0435], ["In", 0.0087, 0.2292, 0.0012], ["In", 0.2319, 0.0084, 0.0078], ["In", 0.0436, 0.7723, 0.0057], ["In", 0.2332, 0.5215, 0.0007], ["In", 0.5207, 0.2394, 0.9973], ["In", 0.7132, 0.9935, 0.9893], ["In", 0.5049, 0.7439, 0.9861], ["In", 0.7314, 0.5529, 0.991], ["Zr", 0.1853, 0.8941, 0.6973], ["O", 0.2185, 0.6279, 0.8115], ["Al", 0.553, 0.431, 0.6718], ["Zr", 0.2445, 0.845, 0.9209], ["Al", 0.0757, 0.9052, 0.846], ["O", 0.206, 0.3219, 0.9033], ["O", 0.0027, 0.3338, 0.5726], ["O", 0.1582, 0.1315, 0.5826], ["Al", 0.0601, 0.5668, 0.7109], ["Zr", 0.1386, 0.665, 0.633], ["Zr", 0.4778, 0.1666, 0.6286], ["N", 0.3547, 0.4451, 0.8595], ["O", 0.7017, 0.2191, 0.7209], ["Al", 0.6792, 0.1206, 0.5477], ["O", 0.4333, 0.7413, 0.7762], ["O", 0.3866, 0.8686, 0.4976], ["O", 0.8506, 0.5269, 0.5836], ["O", 0.4254, 0.7151, 0.5563], ["O", 0.0017, 0.4343, 0.9312], ["O", 0.0641, 0.8057, 0.6635], ["O", 0.3103, 0.6641, 0.6313], ["O", 0.7867, 0.2035, 0.5297], ["O", 0.7616, 0.2038, 0.8941], ["O", 0.0209, 0.5544, 0.5235], ["O", 0.1021, 0.0108, 0.8086], ["O", 0.1724, 0.753, 0.5126], ["O", 0.9645, 0.7839, 0.9507], ["Al", 0.258, 0.0433, 0.611], ["Al", 0.7539, 0.2762, 0.6751], ["O", 0.854, 0.7925, 0.7104], ["O", 0.6674, 0.2189, 0.821], ["O", 0.0985, 0.6194, 0.9821], ["O", 0.3073, 0.5174, 0.9457], ["Zr", 0.1486, 0.3172, 0.7659], ["Al", 0.8378, 0.065, 0.6142], ["O", 0.3679, 0.5364, 0.7372], ["O", 0.756, 0.6252, 0.6532], ["Al", 0.2374, 0.0452, 0.8313], ["O", 0.0357, 0.6611, 0.752], ["Zr", 0.6092, 0.2919, 0.7647], ["O", 0.079, 0.9642, 0.527], ["Al", 0.7343, 0.3081, 0.8588], ["Al", 0.1149, 0.6491, 0.542], ["O", 0.8699, 0.363, 0.8484], ["O", 0.5989, 0.9408, 0.9411], ["N", 0.1033, 0.4196, 0.7154], ["Al", 0.1427, 0.7226, 0.7785], ["O", 0.8837, 0.2631, 0.9633], ["Al", 0.9459, 0.4567, 0.5522], ["O", 0.1693, 0.0136, 0.6537], ["N", 0.6717, 0.6482, 0.7631], ["O", 0.711, 0.9928, 0.8517], ["Al", 0.2564, 0.4645, 0.9016], ["Al", 0.1338, 0.4134, 0.6588], ["O", 0.7791, 0.8151, 0.9081], ["O", 0.2275, 0.8217, 0.756], ["O", 0.5123, 0.817, 0.6214], ["O", 0.6329, 0.8823, 0.7717], ["O", 0.4915, 0.1528, 0.7758], ["N", 0.8291, 0.0222, 0.9364], ["O", 0.2469, 0.0447, 0.7272], ["Zr", 0.0287, 0.3456, 0.8822], ["O", 0.2635, 0.4251, 0.6399], ["O", 0.4079, 0.0017, 0.618], ["Zr", 0.8781, 0.0843, 0.8744], ["Zr", 0.2749, 0.1737, 0.9334], ["O", 0.8479, 0.783, 0.8035], ["N", 0.3968, 0.3335, 0.4873], ["O", 0.7579, 0.1519, 0.6472], ["Zr", 0.4325, 0.8927, 0.5643], ["O", 0.7752, 0.7731, 0.5895], ["O", 0.549, 0.0817, 0.6756], ["N", 0.5039, 0.6, 0.8403], ["O", 0.1894, 0.6385, 0.6945], ["O", 0.404, 0.2466, 0.9516], ["O", 0.2554, 0.9203, 0.5766], ["O", 0.5295, 0.5691, 0.5113], ["O", 0.9582, 0.3515, 0.7682], ["O", 0.8261, 0.887, 0.5074], ["O", 0.1556, 0.1448, 0.9757], ["Al", 0.8658, 0.4182, 0.7979], ["Zr", 0.0098, 0.5971, 0.9303], ["O", 0.2094, 0.5855, 0.5725], ["N", 0.5065, 0.5717, 0.6637], ["O", 0.2026, 0.935, 0.8697], ["Al", 0.1455, 0.8564, 0.551], ["O", 0.8406, 0.5924, 0.9407], ["O", 0.519, 0.7571, 0.7022], ["O", 0.8849, 0.335, 0.6774], ["O", 0.5847, 0.1645, 0.5836], ["O", 0.2842, 0.2789, 0.7193], ["N", 0.6173, 0.6482, 0.9458], ["O", 0.6512, 0.8983, 0.6773], ["Al", 0.7452, 0.6742, 0.9147], ["Al", 0.9226, 0.2428, 0.5367], ["N", 0.0373, 0.5333, 0.6458], ["O", 0.4615, 0.2537, 0.853], ["O", 0.9731, 0.6493, 0.8698], ["O", 0.1718, 0.8765, 0.9716], ["Zr", 0.7182, 0.0341, 0.6929], ["O", 0.3476, 0.9788, 0.8044], ["Al", 0.369, 0.3782, 0.6105], ["O", 0.077, 0.7516, 0.5799], ["O", 0.8191, 0.0144, 0.7432], ["N", 0.4103, 0.8016, 0.9295], ["Zr", 0.4669, 0.2341, 0.5297], ["Al", 0.5694, 0.7572, 0.7552], ["Zr", 0.1979, 0.1631, 0.6876], ["O", 0.9993, 0.1864, 0.8847], ["O", 0.8997, 0.3786, 0.5086], ["O", 0.1319, 0.5202, 0.8807], ["O", 0.2663, 0.1685, 0.7946], ["O", 0.3266, 0.8309, 0.6796], ["Al", 0.3476, 0.6159, 0.5827], ["O", 0.5192, 0.4229, 0.7982], ["Zr", 0.539, 0.1167, 0.8356], ["O", 0.0848, 0.7769, 0.8236], ["O", 0.0136, 0.1589, 0.51], ["O", 0.1631, 0.7183, 0.9011], ["Zr", 0.8389, 0.6698, 0.7465], ["Al", 0.1212, 0.6529, 0.8554], ["O", 0.5773, 0.3551, 0.5409], ["O", 0.5097, 0.3665, 0.7202], ["Zr", 0.6076, 0.6973, 0.6481], ["Al", 0.4612, 0.9515, 0.9244], ["Al", 0.3633, 0.0779, 0.7614], ["Zr", 0.9932, 0.0586, 0.7622], ["Al", 0.9809, 0.3232, 0.7161], ["Al", 0.7625, 0.6405, 0.5711], ["Al", 0.1361, 0.1, 0.5297], ["O", 0.9341, 0.1477, 0.5908], ["O", 0.4814, 0.3343, 0.6418], ["N", 0.0569, 0.1918, 0.7318], ["O", 0.1234, 0.3302, 0.8273], ["Al", 0.7403, 0.8717, 0.5533], ["O", 0.4189, 0.49, 0.581], ["O", 0.3117, 0.1621, 0.6437], ["Al", 0.6699, 0.9086, 0.8944], ["Al", 0.8976, 0.887, 0.925], ["O", 0.2515, 0.1358, 0.504], ["Al", 0.4989, 0.3987, 0.8533], ["O", 0.0954, 0.2709, 0.6496], ["O", 0.455, 0.0402, 0.5373], ["O", 0.7273, 0.4018, 0.7832], ["O", 0.7194, 0.6725, 0.5196], ["O", 0.4895, 0.0202, 0.8785], ["O", 0.6197, 0.6026, 0.5817], ["Zr", 0.769, 0.9277, 0.7959], ["Zr", 0.5106, 0.6884, 0.8943], ["O", 0.3022, 0.3877, 0.7844], ["Zr", 0.4812, 0.9191, 0.6731], ["O", 0.9024, 0.5473, 0.7105], ["Zr", 0.3719, 0.5529, 0.8038], ["Zr", 0.651, 0.5492, 0.8129], ["Zr", 0.2868, 0.289, 0.8427], ["O", 0.8899, 0.0553, 0.8132], ["Zr", 0.3713, 0.6542, 0.6896], ["Al", 0.8634, 0.669, 0.8376], ["O", 0.6369, 0.4089, 0.8681], ["Al", 0.9433, 0.8743, 0.6829], ["O", 0.75, 0.0101, 0.574], ["O", 0.3789, 0.2592, 0.5799], ["O", 0.5971, 0.842, 0.5405], ["O", 0.9655, 0.9315, 0.8791], ["Zr", 0.8566, 0.5035, 0.6528], ["Al", 0.3706, 0.3895, 0.7351], ["Al", 0.0545, 0.2202, 0.6023], ["O", 0.026, 0.9409, 0.7222], ["O", 0.6937, 0.4017, 0.6619], ["O", 0.2691, 0.1385, 0.8717], ["O", 0.3381, 0.0132, 0.9436], ["O", 0.5871, 0.808, 0.8721], ["Al", 0.5469, 0.4864, 0.5554], ["O", 0.7389, 0.6325, 0.8622], ["O", 0.6611, 0.1572, 0.9749], ["Al", 0.3631, 0.8645, 0.7701], ["O", 0.4311, 0.9557, 0.735], ["Al", 0.5676, 0.6946, 0.5366], ["Al", 0.7842, 0.1759, 0.9471], ["O", 0.6075, 0.1348, 0.4989], ["O", 0.8661, 0.9757, 0.6559], ["O", 0.8614, 0.5622, 0.8011]]}, "definitions": "The barrier for holes is the channel's valence edge less the insulator's, and that for electrons is the insulator's conduction edge less the channel's. By our own rule, the glass's valence edge passes over one filled level for every 20 anions, which in oxides usually puts it 0.2 to 0.7 eV under the highest, and with nitrogen can put it further. Its conduction edge passes over up to as many empty levels that are spread over fewer than ten atoms.", "run_times": ["r²SCAN and HSE06 on the channel's crystal in our DFT code (8 atoms): 52 s on 16 vCPUs (AMD EPYC).", "melt, quench and vibrations of the glass with PET-MAD, 6 runs (118 atoms): 1,166 to 4,016 s each on 4 vCPUs (AMD EPYC, Intel Xeon).", "r²SCAN relaxation of the glass in our DFT code, 6 runs (118 atoms): 136 to 766 s each on 16 vCPUs (AMD EPYC, Intel Xeon).", "levels of the glass in our DFT code, once with HSE06 and twice with dielectric-dependent PBE0, 6 runs (118 atoms): 195 to 764 s each on 16 vCPUs (AMD EPYC, Intel Xeon).", "melt and quench of the insulator on the channel with PET-MAD, 10 runs (270 atoms): 1,027 to 1,771 s each on 16 vCPUs (AMD EPYC).", "r²SCAN relaxation of the stack in our DFT code, 10 runs (270 atoms): 375 to 849 s each on 16 vCPUs (AMD EPYC, Intel Xeon)."]}